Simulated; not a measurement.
{"formula": "KYNb6F18", "space_group": "R3", "property": "spin–orbit splittings at the band edges", "method": {"name": "r²SCAN with spin–orbit coupling", "program": "dft", "known_error": "In our tests on 11 semiconductors with no atom heavier than tellurium, r²SCAN's split-off energies were typically 5% under the measured ones (in Carrier and Wei, arXiv:cond-mat/0403409), while its gaps are usually too narrow, and its spin splittings have had only one test against measurement (Sakano et al., arXiv:1205.3005)."}, "notes": ["The bands, and so the gap, were made self-consistent with spin–orbit coupling, with no atom moved.", "Coordinates of k are in the reciprocal axes of the conventional cell.", "The remaining notes are on the crystal's structure and ground state.", "The gap of a halide in r²SCAN is typically 25 to 35% too narrow, by our tests."], "structure": {"cell": {"a": 7.936, "c": 22.225}, "sites": [["K", "3a", 0, 0, -0.0089], ["Y", "3a", 0, 0, 0.2683], ["Nb", "9b", 0.0481, 0.2198, 0.8178], ["Nb", "9b", 0.1634, 0.7164, 0.3837], ["F", "9b", 0.0131, 0.2241, 0.2096], ["F", "9b", 0.0406, 0.2507, 0.4323], ["F", "9b", 0.0566, 0.2508, 0.6621], ["F", "9b", 0.1216, 0.6927, 0.992], ["F", "9b", 0.1444, 0.7231, 0.7635], ["F", "9b", 0.161, 0.7156, 0.5456]], "relaxed_in": "r²SCAN", "starting_structure": "a guess, made by putting other elements into another crystal's structure, and relaxing or resizing it with learned potentials"}, "values": {"r²SCAN_gap_without_the_coupling_eV": 1.65, "r²SCAN_gap_with_the_coupling_eV": 1.64, "valence_top_at": "near k = (0.14, 0.11, 1.44)", "conduction_bottom_at": "near k = (0.67, −0.42, 0.08)", "valence_spin_splitting_meV": 0, "valence_spin_splitting_coefficient_α_eV_Å": "under 0.05", "conduction_spin_splitting_meV": 3}, "ground_state": {"method": "r²SCAN", "program": "dft", "energy_above_hull_meV_per_atom": 1, "magnetic_order": "none"}, "notes_on_the_results": {"notes": ["Without the coupling, the conduction edge at the zone-boundary point k = (0, 0.5, 1) has three levels within 63 meV. With it, the second pair of levels there lies 37 meV higher than the first, and the third 104 meV higher. The closest fit to one threefold level has a split-off energy of 73 meV, with the reverse of the coupling's sign in p orbitals. That doesn't count as a value, since without the coupling another level lies only 120 meV beyond them, and may be among those pairs.", "Without the coupling, the valence edge isn't a threefold level that lies clear of the other bands, so it gets no split-off energy.", "Spins at the valence edge: the band's two branches lie within 1 meV of each other. Near the zone-boundary point k = (0, 0, 1.5) they have no splitting that is linear in k, or one with a coefficient under 0.05 eV Å.", "Spins at the conduction edge: the band's two branches lie 3.1 meV apart. The edge is a valley away from the k-points at which time reversal makes them meet, so it has no linear coefficient."]}, "run_times": {"this_property": ["r²SCAN+SOC single point with band energies (26 atoms, 25 k-points, with a search for the band edges over many further k-points): 1.9 min on 16 vCPUs (Intel Xeon)."]}}